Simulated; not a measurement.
{"material": "amorphous Zr₀.₈Ga₀.₂O₁.₉ on monolayer MoS₂", "family": "amorphous insulators on monolayer channels", "design": {"channel": "MoS2", "host": "Zr", "guest": "Ga", "share": 0.2, "nitrogen": 0}, "what": "one periodic stack of amorphous Zr₀.₈Ga₀.₂O₁.₉ and monolayer MoS₂, with two interfaces", "formula": "Ga8Mo12Zr32H8O80S24", "method": "A stack is periodic, with one perfect trigonal prismatic sheet of 12 formula units between the two faces of a film of the insulator. The film was melted and quenched alone by the learned potential PET-MAD, with every mass set to 25 u, and four hydrogens on each face, which extra anions balance (two H₂O in an oxide). Restraints kept it within 21 Å, the anions apart, and each hydrogen on an anion near its face. That potential, with D3's dispersion, laid the sheet on the film and set the stack's height. Then r²SCAN+rVV10 relaxed its atoms for up to about eight steps at Γ, and r²SCAN at one other k-point lined up the sheet and the film's middle by the potentials at their atoms. The insulator's edges are medians over 6 cells of the glass alone, which PET-MAD quenched and r²SCAN relaxed. They are from PBE0 with 1/ε∞ of exact exchange, in one snapshot of PET-MAD's zero-point and 300 K vibrations. The sheet is cut from the 2H crystal, as r²SCAN+rVV10 relaxes that. Its edges are the free sheet's in HSE06, each moved as spin–orbit coupling moves r²SCAN's. The code is our DFT code, but for the crystal, the spin–orbit shifts and the glass's ε∞, which are VASP's.", "check_against_measurements": {"summary": "This method failed its check, against 20 barriers for holes by photoemission on MoS₂ and WS₂ of one or more layers. A change of insulator was 1.31 eV off (root mean square), where 0.5 was allowed and predicting no change gives 1.28. The values were 1.0 eV off, and the worst, one each of TiO₂ and ZnO, 2.5 eV. Three changes of channel on silica were 0.95 eV off, against 0.57. Six conduction edges by internal photoemission were from 0.4 eV too low to 1.4 eV too high. These figures are from before hydrogen was tethered to the anions in the melt. The channel's gap, which the barrier for electrons subtracts, is unchecked, as are the density, the permittivity and the bonds.", "properties": {}}, "caveats": ["The barriers rest on the dipoles of the film's faces, which the potential and the assumed amount of hydrogen set, and the standard errors leave that out. The potential feels no long-range field, and nothing keeps a film unpolarised. So a stack's barriers are for the film's middle, between faces whose own can differ by 2 eV. An insulator that is grown on a sheet may meet it quite differently, and its screening of the sheet's gap isn't included.", "A stack has a gap if r²SCAN gives it over 0.3 eV at its one k-point. The others are averaged in, and the mean is unsound if they are the majority.", "By our own rule, a cell is partly crystallised if its cations' strongest Bragg peak is over half a perfect crystal's. Glassy ones have 0.15 to 0.4 of it, and some lie between.", "The hybrid's gaps of these glasses can miss those of real films by about 2 eV either way. Silica's is 9.9 eV against a measured 8.9 (Afanas'ev and Stesmans, 2000).", "The quick quench leaves defects in some films, such as molecules of water, or silicon with under four anions."], "against_photoemission": "This very pair wasn't compared. In the check's ZrO₂ on monolayer MoS₂, the barrier for holes is 1.51 eV below one group's measured value. In the check's ZrO₂ on multilayer MoS₂, the barrier for holes is 0.23 eV above one group's measured value. Those two groups' measurements conflict by about 1.7 eV, once the calculated change with thickness is allowed for. This design may miss by another amount.", "this_stack": {"electron_barrier_ev": 1.954, "hole_barrier_ev": 1.491, "r2scan_gap_at_one_k_point_ev": 2.129}, "mean_of_all_stacks": {"electron_barrier_ev": 1.73, "hole_barrier_ev": 1.715, "percent_with_a_gap": 100.0}, "partly_crystallised": false, "strongest_bragg_peak_of_the_cations": 0.248, "closest_pair_across_without_hydrogen": {"atoms": "S–O", "angstrom": 2.79}, "hydrogens_on_no_anion": 0, "oxygens_with_two_or_more_hydrogens": 0, "quench_ps": 14.7, "structure_from_learned_potential": {"lattice_angstrom": [[11.0, 0.0, 0.0], [-5.5, 9.526, 0.0], [0.0, 0.0, 25.332]], "sites_fractional": [["Mo", 0.1812, 0.6737, 0.0669], ["S", 0.8471, 0.3398, 0.0043], ["S", 0.8468, 0.34, 0.1266], ["Mo", 0.3483, 0.0083, 0.0669], ["S", 0.0158, 0.6746, 0.005], ["S", 0.0136, 0.6735, 0.1276], ["Mo", 0.1812, 0.1737, 0.0656], ["S", 0.8486, 0.8404, 0.0047], ["S", 0.8484, 0.8411, 0.1274], ["Mo", 0.3503, 0.5076, 0.0655], ["S", 0.0143, 0.173, 0.0043], ["S", 0.0149, 0.1739, 0.1271], ["Mo", 0.517, 0.8406, 0.0673], ["S", 0.1812, 0.5076, 0.0054], ["S", 0.1838, 0.507, 0.1265], ["Mo", 0.5148, 0.3404, 0.0657], ["S", 0.182, 0.0067, 0.0049], ["S", 0.1804, 0.0081, 0.1277], ["Mo", 0.6819, 0.674, 0.0661], ["S", 0.3485, 0.3401, 0.0041], ["S", 0.3482, 0.3404, 0.1269], ["Mo", 0.8484, 0.0071, 0.0659], ["S", 0.5165, 0.6757, 0.0048], ["S", 0.5158, 0.6731, 0.1278], ["Mo", 0.6807, 0.1732, 0.0658], ["S", 0.3496, 0.8405, 0.0074], ["S", 0.3487, 0.8409, 0.1284], ["Mo", 0.8472, 0.5068, 0.0657], ["S", 0.514, 0.173, 0.0046], ["S", 0.5157, 0.1756, 0.1276], ["Mo", 0.0147, 0.8409, 0.0662], ["S", 0.6812, 0.5075, 0.0044], ["S", 0.6812, 0.5071, 0.1272], ["Mo", 0.0138, 0.3391, 0.0658], ["S", 0.6808, 0.0063, 0.005], ["S", 0.6836, 0.0089, 0.1277], ["O", 0.4603, 0.4178, 0.8429], ["O", 0.8134, 0.1211, 0.6298], ["O", 0.1285, 0.9954, 0.7431], ["Ga", 0.4373, 0.454, 0.3146], ["O", 0.2777, 0.2191, 0.5189], ["O", 0.0457, 0.7626, 0.3914], ["O", 0.596, 0.9377, 0.5765], ["O", 0.3134, 0.0175, 0.5709], ["Zr", 0.4373, 0.7621, 0.3293], ["Zr", 0.7148, 0.9063, 0.635], ["O", 0.0564, 0.8128, 0.6059], ["O", 0.3115, 0.6688, 0.4836], ["Zr", 0.2324, 0.5964, 0.6154], ["O", 0.7697, 0.3251, 0.2763], ["Zr", 0.4612, 0.9983, 0.625], ["O", 0.6118, 0.7671, 0.3007], ["O", 0.3425, 0.5403, 0.2905], ["Zr", 0.4824, 0.7601, 0.7317], ["O", 0.8404, 0.3857, 0.6354], ["O", 0.8184, 0.5649, 0.5629], ["Zr", 0.3706, 0.1071, 0.4969], ["O", 0.3571, 0.9156, 0.4773], ["Zr", 0.5451, 0.3065, 0.817], ["O", 0.2029, 0.3735, 0.4439], ["O", 0.6986, 0.445, 0.7631], ["O", 0.9875, 0.0435, 0.4615], ["Zr", 0.4071, 0.5875, 0.4392], ["O", 0.7283, 0.3672, 0.8567], ["Zr", 0.2959, 0.4359, 0.8329], ["O", 0.9129, 0.683, 0.8161], ["O", 0.7963, 0.3095, 0.3844], ["O", 0.8321, 0.7503, 0.493], ["O", 0.7388, 0.5282, 0.3604], ["O", 0.0316, 0.3955, 0.2222], ["O", 0.5744, 0.7325, 0.4926], ["O", 0.9023, 0.2151, 0.4509], ["Zr", 0.7402, 0.7073, 0.3281], ["O", 0.5727, 0.1656, 0.7527], ["Ga", 0.9407, 0.5482, 0.5121], ["O", 0.5267, 0.4097, 0.57], ["O", 0.2003, 0.9979, 0.3093], ["Ga", 0.3003, 0.2987, 0.7113], ["O", 0.841, 0.3363, 0.5334], ["Ga", 0.0251, 0.8098, 0.768], ["O", 0.3977, 0.638, 0.7969], ["O", 0.3036, 0.8572, 0.3634], ["Zr", 0.6998, 0.3185, 0.7054], ["O", 0.5711, 0.1791, 0.5304], ["O", 0.5112, 0.7931, 0.4013], ["O", 0.7312, 0.443, 0.4707], ["O", 0.5684, 0.2065, 0.6402], ["O", 0.4076, 0.2977, 0.3527], ["O", 0.5092, 0.2114, 0.4345], ["O", 0.1481, 0.2859, 0.874], ["Zr", 0.9328, 0.6172, 0.6397], ["O", 0.0887, 0.2633, 0.555], ["O", 0.655, 0.7042, 0.5987], ["Zr", 0.8754, 0.4923, 0.8082], ["O", 0.5241, 0.1171, 0.3425], ["Zr", 0.3091, 0.3354, 0.5898], ["O", 0.1947, 0.8364, 0.7934], ["Zr", 0.7233, 0.2426, 0.4652], ["O", 0.0892, 0.6081, 0.6773], ["Ga", 0.1849, 0.8265, 0.5577], ["O", 0.9122, 0.9512, 0.6461], ["Zr", 0.3484, 0.0223, 0.7573], ["Zr", 0.1029, 0.7907, 0.3143], ["O", 0.4211, 0.4376, 0.6643], ["O", 0.2859, 0.5834, 0.885], ["O", 0.5557, 0.9523, 0.276], ["Zr", 0.4921, 0.8559, 0.5099], ["Zr", 0.6951, 0.1454, 0.3161], ["Zr", 0.9449, 0.2903, 0.5967], ["O", 0.3131, 0.9631, 0.679], ["O", 0.0197, 0.5629, 0.3223], ["O", 0.0613, 0.5695, 0.5732], ["Ga", 0.6024, 0.5835, 0.6589], ["O", 0.1072, 0.3884, 0.6493], ["Zr", 0.3397, 0.0843, 0.3657], ["Zr", 0.673, 0.3497, 0.5803], ["O", 0.5258, 0.5631, 0.3756], ["Zr", 0.9915, 0.8615, 0.446], ["O", 0.1009, 0.5517, 0.8005], ["Zr", 0.2886, 0.737, 0.8279], ["O", 0.4022, 0.1046, 0.8395], ["O", 0.0822, 0.7606, 0.4961], ["O", 0.2146, 0.184, 0.6516], ["O", 0.3443, 0.8696, 0.8887], ["O", 0.6469, 0.0244, 0.4662], ["O", 0.2105, 0.3678, 0.7549], ["O", 0.5937, 0.5188, 0.2712], ["O", 0.2196, 0.028, 0.4347], ["Zr", 0.0422, 0.3844, 0.4076], ["O", 0.3881, 0.2347, 0.7533], ["O", 0.3302, 0.7965, 0.582], ["Zr", 0.1029, 0.4691, 0.726], ["O", 0.0261, 0.5327, 0.4499], ["Ga", 0.8325, 0.4468, 0.3324], ["O", 0.5559, 0.9237, 0.6765], ["O", 0.957, 0.7517, 0.7002], ["Zr", 0.212, 0.7387, 0.4309], ["O", 0.2449, 0.7254, 0.2705], ["O", 0.3351, 0.5224, 0.5751], ["Ga", 0.1201, 0.2178, 0.4884], ["Zr", 0.6575, 0.6148, 0.5282], ["Zr", 0.7902, 0.9929, 0.4255], ["O", 0.6429, 0.7431, 0.6992], ["O", 0.7876, 0.0562, 0.3563], ["O", 0.891, 0.3746, 0.7415], ["O", 0.5025, 0.4812, 0.4718], ["O", 0.2497, 0.5935, 0.3824], ["O", 0.3186, 0.6295, 0.6912], ["O", 0.7106, 0.4993, 0.6598], ["Zr", 0.5813, 0.4168, 0.414], ["Zr", 0.1356, 0.4861, 0.2865], ["O", 0.9151, 0.7538, 0.2896], ["O", 0.0515, 0.3271, 0.3344], ["Zr", 0.0888, 0.963, 0.6633], ["O", 0.8297, 0.8371, 0.3931], ["O", 0.4346, 0.8843, 0.776], ["H", 0.9312, 0.3594, 0.2244], ["H", 0.6218, 0.45, 0.2643], ["H", 0.2893, 0.7678, 0.2374], ["H", 0.6074, 0.9104, 0.2608], ["H", 0.3916, 0.0319, 0.8649], ["H", 0.3725, 0.8548, 0.9229], ["H", 0.0922, 0.2194, 0.9005], ["H", 0.2262, 0.5452, 0.9155]]}, "structure_after_r2scan": {"lattice_angstrom": [[11.0, 0.0, 0.0], [-5.5, 9.526, 0.0], [0.0, 0.0, 25.332]], "sites_fractional": [["Mo", 0.1898, 0.6422, 0.0737], ["S", 0.8566, 0.3093, 0.011], ["S", 0.8543, 0.3068, 0.1336], ["Mo", 0.3568, 0.9769, 0.0738], ["S", 0.0241, 0.6431, 0.0118], ["S", 0.0229, 0.642, 0.1353], ["Mo", 0.1905, 0.1431, 0.0734], ["S", 0.8577, 0.8097, 0.0119], ["S", 0.8572, 0.8097, 0.1353], ["Mo", 0.3585, 0.4767, 0.0726], ["S", 0.0238, 0.1426, 0.0116], ["S", 0.0239, 0.1438, 0.1351], ["Mo", 0.5245, 0.8089, 0.0738], ["S", 0.1903, 0.4765, 0.0116], ["S", 0.1926, 0.4756, 0.1341], ["Mo", 0.524, 0.3095, 0.0731], ["S", 0.1904, 0.9763, 0.0119], ["S", 0.1902, 0.9766, 0.1354], ["Mo", 0.6908, 0.6429, 0.0735], ["S", 0.3572, 0.309, 0.0113], ["S", 0.3579, 0.3104, 0.1348], ["Mo", 0.8574, 0.9763, 0.0734], ["S", 0.5252, 0.6438, 0.0114], ["S", 0.5239, 0.642, 0.1353], ["Mo", 0.6891, 0.1419, 0.0724], ["S", 0.3576, 0.8093, 0.0131], ["S", 0.357, 0.8094, 0.1354], ["Mo", 0.8568, 0.4758, 0.0731], ["S", 0.5221, 0.1421, 0.0112], ["S", 0.5244, 0.1435, 0.1349], ["Mo", 0.024, 0.8096, 0.0736], ["S", 0.6906, 0.4765, 0.0115], ["S", 0.6906, 0.4759, 0.135], ["Mo", 0.0233, 0.3093, 0.0731], ["S", 0.6901, 0.9747, 0.0116], ["S", 0.6909, 0.9769, 0.135], ["O", 0.4546, 0.4215, 0.8416], ["O", 0.8098, 0.1282, 0.6242], ["O", 0.1275, 0.0035, 0.7403], ["Ga", 0.4371, 0.4626, 0.3121], ["O", 0.2745, 0.2279, 0.5162], ["O", 0.0465, 0.7746, 0.389], ["O", 0.589, 0.938, 0.5756], ["O", 0.3111, 0.0288, 0.5692], ["Zr", 0.4406, 0.7737, 0.328], ["Zr", 0.7131, 0.9139, 0.6333], ["O", 0.0531, 0.8195, 0.6034], ["O", 0.3101, 0.6783, 0.4806], ["Zr", 0.2309, 0.6057, 0.6135], ["O", 0.7718, 0.3446, 0.2743], ["Zr", 0.4591, 0.0046, 0.6241], ["O", 0.6143, 0.7787, 0.2983], ["O", 0.345, 0.5506, 0.2874], ["Zr", 0.4801, 0.7701, 0.7307], ["O", 0.836, 0.3922, 0.6335], ["O", 0.8154, 0.571, 0.5604], ["Zr", 0.3689, 0.1167, 0.4949], ["O", 0.3537, 0.9241, 0.4758], ["Zr", 0.5424, 0.3126, 0.8155], ["O", 0.2, 0.3832, 0.4412], ["O", 0.693, 0.4518, 0.7613], ["O", 0.9835, 0.0513, 0.46], ["Zr", 0.4051, 0.5955, 0.4369], ["O", 0.7259, 0.3762, 0.8549], ["Zr", 0.292, 0.442, 0.8306], ["O", 0.9076, 0.6912, 0.813], ["O", 0.796, 0.3198, 0.3815], ["O", 0.8265, 0.7547, 0.4888], ["O", 0.7392, 0.5402, 0.3601], ["O", 0.021, 0.4299, 0.2225], ["O", 0.57, 0.7383, 0.4913], ["O", 0.9019, 0.2258, 0.4474], ["Zr", 0.7406, 0.7167, 0.3255], ["O", 0.5692, 0.1739, 0.7515], ["Ga", 0.9394, 0.5557, 0.5099], ["O", 0.5237, 0.4164, 0.5676], ["O", 0.1976, 0.0058, 0.3079], ["Ga", 0.2975, 0.3061, 0.7089], ["O", 0.8386, 0.3442, 0.5307], ["Ga", 0.0225, 0.8183, 0.7656], ["O", 0.3892, 0.6432, 0.7949], ["O", 0.3054, 0.869, 0.362], ["Zr", 0.6962, 0.3264, 0.7034], ["O", 0.569, 0.1861, 0.528], ["O", 0.5155, 0.8059, 0.3997], ["O", 0.727, 0.4486, 0.4683], ["O", 0.5649, 0.2128, 0.638], ["O", 0.4053, 0.3068, 0.3509], ["O", 0.5071, 0.2175, 0.4316], ["O", 0.1407, 0.2881, 0.8692], ["Zr", 0.9294, 0.6236, 0.6372], ["O", 0.0877, 0.274, 0.5525], ["O", 0.6561, 0.7117, 0.5968], ["Zr", 0.8718, 0.5012, 0.806], ["O", 0.5249, 0.1335, 0.3378], ["Zr", 0.3059, 0.3431, 0.5874], ["O", 0.1902, 0.8441, 0.7928], ["Zr", 0.7216, 0.2506, 0.4626], ["O", 0.0865, 0.6156, 0.6749], ["Ga", 0.1837, 0.8388, 0.555], ["O", 0.9113, 0.9609, 0.645], ["Zr", 0.3444, 0.0294, 0.7562], ["Zr", 0.104, 0.7997, 0.3117], ["O", 0.4182, 0.4453, 0.662], ["O", 0.2804, 0.5871, 0.884], ["O", 0.5546, 0.9627, 0.2739], ["Zr", 0.4905, 0.8644, 0.5075], ["Zr", 0.6949, 0.1597, 0.3118], ["Zr", 0.9437, 0.3012, 0.5939], ["O", 0.3114, 0.9674, 0.6778], ["O", 0.0256, 0.571, 0.3267], ["O", 0.0568, 0.5719, 0.5715], ["Ga", 0.5994, 0.591, 0.657], ["O", 0.1054, 0.3967, 0.6475], ["Zr", 0.3391, 0.0929, 0.3637], ["Zr", 0.6693, 0.3556, 0.578], ["O", 0.5249, 0.5731, 0.3729], ["Zr", 0.989, 0.8707, 0.4435], ["O", 0.0971, 0.5603, 0.7986], ["Zr", 0.2833, 0.7445, 0.8278], ["O", 0.3987, 0.1097, 0.838], ["O", 0.0796, 0.7686, 0.494], ["O", 0.2136, 0.1912, 0.6491], ["O", 0.3301, 0.8706, 0.8907], ["O", 0.6468, 0.033, 0.4649], ["O", 0.2088, 0.3766, 0.7524], ["O", 0.595, 0.5275, 0.2693], ["O", 0.218, 0.0375, 0.4328], ["Zr", 0.0401, 0.3949, 0.4037], ["O", 0.3844, 0.242, 0.7515], ["O", 0.3251, 0.8051, 0.5797], ["Zr", 0.1011, 0.4785, 0.724], ["O", 0.0258, 0.5426, 0.4476], ["Ga", 0.8354, 0.4624, 0.3317], ["O", 0.5584, 0.9358, 0.6763], ["O", 0.9552, 0.7589, 0.6977], ["Zr", 0.2105, 0.7486, 0.4288], ["O", 0.2457, 0.7358, 0.2696], ["O", 0.3341, 0.5312, 0.5737], ["Ga", 0.1169, 0.227, 0.4857], ["Zr", 0.6544, 0.6214, 0.5257], ["Zr", 0.7876, 0.0022, 0.4219], ["O", 0.6376, 0.7491, 0.6975], ["O", 0.7815, 0.0669, 0.3533], ["O", 0.8882, 0.3838, 0.7394], ["O", 0.499, 0.4879, 0.469], ["O", 0.2546, 0.6056, 0.3794], ["O", 0.3178, 0.6408, 0.689], ["O", 0.7075, 0.5065, 0.6577], ["Zr", 0.5782, 0.4241, 0.4115], ["Zr", 0.1395, 0.4988, 0.2853], ["O", 0.9137, 0.7532, 0.2871], ["O", 0.053, 0.3351, 0.3309], ["Zr", 0.0876, 0.9707, 0.6607], ["O", 0.8312, 0.8498, 0.3895], ["O", 0.4303, 0.8914, 0.7763], ["H", 0.9221, 0.3957, 0.2319], ["H", 0.6249, 0.46, 0.2621], ["H", 0.2875, 0.7734, 0.2354], ["H", 0.6074, 0.9225, 0.2582], ["H", 0.3837, 0.0377, 0.8643], ["H", 0.3597, 0.8573, 0.925], ["H", 0.0566, 0.2286, 0.8883], ["H", 0.2259, 0.5507, 0.9158]]}, "definitions": "The barrier for holes is the channel's valence edge less the insulator's, and that for electrons is the insulator's conduction edge less the channel's. By our own rule, the glass's valence edge passes over one filled level for every 20 anions, which in oxides usually puts it 0.2 to 0.7 eV under the highest, and with nitrogen can put it further. Its conduction edge passes over up to as many empty levels that are spread over fewer than ten atoms.", "run_times": ["r²SCAN and HSE06 on the channel in our DFT code, 2 runs (3 to 12 atoms): 8 to 30 s each on 16 vCPUs (AMD EPYC, Intel Xeon).", "melt, quench and vibrations of the glass with PET-MAD, 6 runs (116 atoms): 1,118 to 2,377 s each on 4 vCPUs (AMD EPYC, Intel Xeon).", "r²SCAN relaxation of the glass in our DFT code, 6 runs (116 atoms): 289 to 874 s each on 16 vCPUs (AMD EPYC, Intel Xeon).", "levels of the glass in our DFT code, once with HSE06 and twice with dielectric-dependent PBE0, 6 runs (116 atoms): 383 to 644 s each on 16 vCPUs (AMD EPYC, Intel Xeon).", "melt and quench of the film with PET-MAD, 16 runs (128 atoms): 2,256 to 2,701 s each on 4 vCPUs (AMD EPYC).", "relaxation of the sheet on the film with PET-MAD and D3, 16 runs (164 atoms): 298 to 764 s each on 4 vCPUs (AMD EPYC).", "r²SCAN+rVV10 relaxation of the stack in our DFT code, 16 runs (164 atoms): 52 to 127 s each on 16 vCPUs (AMD EPYC)."]}